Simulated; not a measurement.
{"formula": "TiNbAu4", "space_group": "P4/mmm", "property": "plasma frequency and Fermi velocity", "method": {"name": "r²SCAN", "program": "The DFT code and BoltzTraP2 26.3.1", "known_error": "In our tests on 28 metals, its plasma frequencies missed the measured ones by 13% in the median and were mostly too high, most of all in the magnets Fe and FeSn, at 1.7 and 2.6 times the measured."}, "notes": ["BoltzTraP2 interpolated the bands from 198 irreducible k-points. The sums over the Fermi surface are at 300 K, without spin–orbit coupling. The plasma frequency is Drude's, unscreened. All electrons are taken to have one mean free path λ, which isn't calculated. Correlations that make electrons heavier are left out.", "These are the figures of the magnetic order that is given, and can change much with that order.", "The remaining notes are on the crystal's structure and ground state.", "r²SCAN can give a metal moments that are too large, or that the real one lacks, and can choose the wrong order."], "caution": "The crystal's structure or ground state is in some doubt; see the notes after the results.", "structure": {"cell": {"a": 2.956, "c": 11.901}, "sites": [["Ti", "1a", 0, 0, 0], ["Nb", "1d", 0.5, 0.5, 0.5], ["Au", "2g", 0, 0, 0.3351], ["Au", "2h", 0.5, 0.5, 0.1563]], "relaxed_in": "r²SCAN", "starting_structure": "a calculated one from the Alexandria database"}, "values": {"plasma_frequency_eV": 6.29, "rms_fermi_velocity_1e5_m_per_s": 6.3, "resistivity_times_mean_free_path_1e-16_ohm_m2": 8.64, "lowest_plasma_frequency_eV": 5.04, "highest_plasma_frequency_eV": 6.83, "resistivity_times_mean_free_path_along_best_axis_1e-16_ohm_m2": 7.47, "resistivity_times_mean_free_path_along_worst_axis_1e-16_ohm_m2": 12.6, "spin_polarisation_of_current_percent": -1}, "ground_state": {"method": "r²SCAN", "program": "dft", "energy_above_hull_meV_per_atom": 68, "magnetic_order": "ferromagnetic", "kind_of_order_is_decided_in_this_method": false}, "notes_on_the_results": {"notes": ["The plasma frequency is 6.83 eV in the ab plane and 5.04 along c, with a root mean square of 6.29.", "The resistivity times λ is 7.47 × 10⁻¹⁶ Ω m² in the ab plane and 12.6 along c, with a harmonic mean of 8.64.", "The mean plasma frequency is 4.42 eV for the majority spin and 4.48 eV for the minority spin, which add in squares. In these sums the two spins have 0.32 and 0.35 states per eV and atom, with root-mean-square velocities of 6.40 and 6.20 × 10⁵ m/s. With one relaxation time, the current's spin polarisation is 1%, in favour of the minority spin.", "The remaining notes are on the crystal's structure and ground state.", "The magnetic order is undecided, since the lowest states are too close to rank with confidence."]}, "run_times": {"this_property": ["r²SCAN single point with band energies, 3 runs (6 atoms, 1,152 k-points, spin-polarised): from 13 s (bands at 84 k-points) to 17 s (bands at 320 k-points) on 16 vCPUs, summing to 45 s.", "BoltzTraP2, band interpolation and Boltzmann transport, 2 runs (6 atoms): 22 s (12 bands, 198 irreducible k-points) and 26 s (13 bands, 84 irreducible k-points) on 4 vCPUs (AMD EPYC).", "Together these used 15 vCPU-minutes."]}}